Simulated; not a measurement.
{"formula": "NaCuTiS3", "space_group": "Pnma", "property": "point defect", "of": {"defect": "Mg on Cu's site"}, "method": {"name": "DD-RSH-CAM supercell at one k-point, with the atoms held where r²SCAN left them after a search in PBEsol, and corrected for its size", "program": "Our DFT code for the hybrid's energies, with VASP 6.6.1 for the search and the defect's orbitals, our DFT code for the band gap and the permittivities, our DFT code for the step to the valence-band top, and pydefect 0.10.1 for the correction", "known_error": "Seventeen donors' levels were 0.19 eV from measured ones on average, but the six deeper than 0.1 eV were 0.4 off and the worst 1.7. Any check of this hybrid's levels against measurement, here or in the notes, used r²SCAN's step from the supercell's highest filled level to the valence-band top. None was repeated with the hybrid's own step, which is used here. That step is calculated in our DFT code. Those checks against measurement, and any on this hybrid's levels in the notes, took its energies from VASP, and weren't repeated with our DFT code's, which are used here."}, "notes": ["Only the nearest neighbours are listed, so longer bonds may be left out.", "The remaining notes are on the crystal's structure and ground state.", "r²SCAN puts Cu's and Ag's filled d levels too high, so such a compound's gap is typically 0.6 to 1.1 eV too narrow, and can close."], "caution": "Some of these results are doubtful; see the notes after them.", "values": {"host_band_gap_eV": 1.23, "stable_charges": [1, 0], "further_charges_may_be_stable": true, "transition_levels": [{"charges": "+1/0", "above_valence_band_eV": 0.64, "below_conduction_band_eV": 0.59}]}, "structure": {"cell": {"a": 12.886, "b": 3.572, "c": 9.587}, "sites": [["Na", "4c", 0.234, 0.25, 0.0421], ["Cu", "4c", 0.4885, 0.25, 0.5947], ["Ti", "4c", 0.0116, 0.25, 0.3258], ["S", "4c", 0.0948, 0.25, 0.5653], ["S", "4c", 0.3665, 0.25, 0.761], ["S", "4c", 0.401, 0.25, 0.3728]], "relaxed_in": "r²SCAN", "starting_structure": "a calculated one from the Materials Project"}, "ground_state": {"method": "r²SCAN", "program": "our DFT code", "energy_above_hull_meV_per_atom": 0, "magnetic_order": "none"}, "notes_on_the_results": {"notes": ["Those differ slightly, which adds to the error of any difference between the runs, and can by itself fail a check.", "Charges from +1 to −1 were calculated, in a supercell of 72 atoms whose images lie 9.6 Å apart. There, at one mean-value k-point, away from Γ, VASP relaxed ten defect structures with PBEsol, and then, with r²SCAN, the best at each charge that the defect held. A relaxation stops, often at its first step in the second functional, once it is predicted to gain under 4 meV more in the first or 8 meV in the second, and that gain is counted. One that runs out of steps may have up to 50 meV left. The size correction (after Kumagai and Oba) uses a static permittivity of 10 to 74 by axis, from our DFT code's perturbation theory with r²SCAN. That functional gives this crystal a direct gap of only 0.29 eV, so the permittivity is a rough one, from a coarse k-mesh that avoids the points of high symmetry.", "VASP then ran DD-RSH-CAM on two of the defect's structures and on the perfect cell, with the atoms held. Those are the states that were stable in r²SCAN or might become so, and the hybrid hasn't tested any other charge. The valence-band top is the perfect cell's highest level, moved by DD-RSH-CAM's own step from its k-point to the true top, and the gap of 1.2 eV is DD-RSH-CAM's by our DFT code. The step from the perfect cell's highest filled level to the valence-band top is 0.27 eV, by two DD-RSH-CAM runs in our DFT code on r²SCAN's structures: the perfect supercell at its one k-point, and the crystal's own cell on a k-mesh. Having only one k-point shifts that level, usually downwards through the exact exchange, and counting the step from it cancels that error. DD-RSH-CAM's share of exact exchange falls from 100% at short range to 10% at long range, which is the inverse of the crystal's electronic permittivity, and is half way between at 0.4 Å. Where a band edge is made of d levels whose shell isn't full, DD-RSH-CAM's gap can be far too wide: by 1 to 3 eV in the monoxides from MnO to NiO (Liu et al., 2020, J. Phys.: Condens. Matter 32, 015502). In our tests it is 0.7 eV too wide in TiO₂, whose shell is empty, and in LiCoO₂, whose cobalt has no moment, it is 6.5 eV where HSE06 gives 4.2. In our tests DD-RSH-CAM gives Cu₂O its measured gap, but makes those of CuCl, CuBr and CuI 0.5 to 0.8 eV too wide. Our DFT code then ran each of VASP's DD-RSH-CAM supercells again, with its own PAW files, starting from VASP's spins, and sought no other spin. The hybrid's energies and forces, the potentials for its size corrections and the perfect cell's levels are all our DFT code's. VASP's runs give only the shapes and heights of the defect's orbitals, which decide whether a state counts, and the atoms' shares of the spin.", "As the Fermi level rises through the gap, the defect's charge goes from +1 to 0. (+1/0) lies 0.64 eV above the valence-band top and 0.59 eV below the conduction-band bottom. No negative state was found to be stable in the gap.", "Counting from the valence-band top, the study from r²SCAN's energies, in HSE06's gap of 1.0 eV, has (+1/0) at 0.83 eV. That puts (+1/0) 0.13 eV below HSE06's conduction-band bottom.", "At a charge of +1, it has 4 S at 2.31 to 2.40 Å and 2 Cu at 2.62 Å, where Cu had 4 S at 2.24 to 2.41 Å and 2 Cu at 2.56 Å. At a charge of 0, with one unpaired electron and 81% of the atoms' spin on one Ti, it has 4 S at 2.31 to 2.41 Å and 2 Cu at 2.63 Å, where Cu had 4 S at 2.24 to 2.41 Å and 2 Cu at 2.56 Å.", "Not every starting structure settled in the search for a distortion that traps an electron at a charge of +1, so a lower state at a charge of 0 may have been missed. At a charge of −1 the extra electrons spread widely from each of the search's usual starting structures that settled in PBEsol, whose conduction band lies too low. So four distorted starting structures were relaxed again at a k-point where that band lies 0.28 eV higher. None gave a settled structure with those electrons localised in the gap. A DX centre isn't ruled out."]}, "run_times": {"this_property": ["Our DFT code, r²SCAN DFPT permittivity and Born charges with their ground state (24 atoms, 96 k-points, further k-points of its own for the field's response): 2.9 min on 16 vCPUs (AMD EPYC).", "Our DFT code, RPA@r²SCAN dielectric matrix at one q-point with its ground state (24 atoms, 3 k-points, 1,840 empty bands, 150 eV screening cutoff): 2.7 min on 16 vCPUs (Intel Xeon).", "Our DFT code, DD-RSH-CAM single point (24 atoms, 48 k-points): 4.4 min on 32 vCPUs (Intel Xeon).", "Our DFT code, DD-RSH-CAM's screened stand-in single point with band energies (24 atoms, 48 k-points, bands at 1 k-point): 97 s on 32 vCPUs (AMD EPYC).", "Our DFT code, r²SCAN single point (24 atoms, 20 k-points): 12 s on 4 vCPUs (AMD EPYC).", "Our DFT code, HSE06 single point with band energies, 2 runs (24 atoms, 48 k-points): 2.6 min (bands at 1 k-point) and 3.3 min (bands at 5 k-points) on 32 vCPUs (AMD EPYC).", "Our DFT code, HSE06 single point (24 atoms, 48 k-points): 2.5 min on 32 vCPUs (AMD EPYC).", "Our DFT code, r²SCAN single point with band energies (24 atoms, 48 k-points, bands at 4 k-points): 13 s on 4 vCPUs (AMD EPYC).", "Our DFT code, r²SCAN DFPT permittivity and Born charges with their ground state (24 atoms, 24 k-points): 6.5 min on 16 vCPUs (AMD EPYC).", "Our DFT code, r²SCAN DFPT Γ-point phonons with their ground state (24 atoms, 24 k-points): 51 min on 16 vCPUs (AMD EPYC).", "pydefect, finite-size charge corrections, 11 runs: 2 to 5 s each on 4 vCPUs, summing to 34 s.", "Our DFT code, DD-RSH-CAM single point of the perfect supercell for the step to the valence-band top (72 atoms, 1 k-point): 47 s on 16 vCPUs (Intel Xeon).", "Our DFT code, DD-RSH-CAM single point with band edges for the step to the valence-band top (24 atoms, 42 k-points): 87 s on 16 vCPUs (Intel Xeon).", "Our DFT code, DD-RSH-CAM single point of a supercell, 3 runs (72 atoms, 1 k-point): from 1.9 min to 9.0 min (spin-polarised) on 4 vCPUs (Intel Xeon), summing to 18 min.", "Its runs, timed or not, include those on the perfect crystal, and the semilocal search for the defect's structures."]}}